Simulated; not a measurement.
{"formula": "VRh4CuGa2", "space_group": "P4/mmm", "property": "plasma frequency and Fermi velocity", "method": {"name": "r²SCAN", "program": "The DFT code and BoltzTraP2 26.3.1", "known_error": "In our tests on 28 metals, its plasma frequencies missed the measured ones by 13% in the median and were mostly too high, most of all in the magnets Fe and FeSn, at 1.7 and 2.6 times the measured."}, "notes": ["BoltzTraP2 interpolated the bands from 250 irreducible k-points. The sums over the Fermi surface are at 300 K, without spin–orbit coupling. The plasma frequency is Drude's, unscreened. All electrons are taken to have one mean free path λ, which isn't calculated. Correlations that make electrons heavier are left out.", "These are the figures of the magnetic order that is given, and can change much with that order.", "The remaining notes are on the crystal's structure and ground state.", "r²SCAN can give a metal moments that are too large, or that the real one lacks, and can choose the wrong order."], "caution": "The crystal's structure or ground state is in some doubt; see the notes after the results.", "structure": {"cell": {"a": 4.202, "c": 6.03}, "sites": [["V", "1a", 0, 0, 0], ["Rh", "4i", 0, 0.5, 0.2469], ["Cu", "1d", 0.5, 0.5, 0.5], ["Ga", "1b", 0, 0, 0.5], ["Ga", "1c", 0.5, 0.5, 0]], "relaxed_in": "r²SCAN", "starting_structure": "a calculated one from the Open Quantum Materials Database"}, "values": {"plasma_frequency_eV": 2.99, "rms_fermi_velocity_1e5_m_per_s": 3.61, "resistivity_times_mean_free_path_1e-16_ohm_m2": 21.5, "lowest_plasma_frequency_eV": 2.79, "highest_plasma_frequency_eV": 3.35, "resistivity_times_mean_free_path_along_best_axis_1e-16_ohm_m2": 17.1, "resistivity_times_mean_free_path_along_worst_axis_1e-16_ohm_m2": 24.7, "spin_polarisation_of_current_percent": -4}, "ground_state": {"method": "r²SCAN", "program": "dft", "energy_above_hull_meV_per_atom": 0, "magnetic_order": "ferromagnetic"}, "notes_on_the_results": {"notes": ["The plasma frequency is 2.79 eV in the ab plane and 3.35 along c, with a root mean square of 2.99.", "The resistivity times λ is 24.7 × 10⁻¹⁶ Ω m² in the ab plane and 17.1 along c, with a harmonic mean of 21.5.", "The mean plasma frequency is 2.07 eV for the majority spin and 2.16 eV for the minority spin, which add in squares. In these sums the two spins have 0.21 and 0.14 states per eV and atom, with root-mean-square velocities of 3.21 and 4.16 × 10⁵ m/s. With one relaxation time, the current's spin polarisation is 4%, in favour of the minority spin.", "The remaining notes are on the crystal's structure and ground state.", "In its magnetic order, a distortion shifts atoms by up to 0.01 Å, which is averaged out in the structure that is given."]}, "run_times": {"this_property": ["r²SCAN single point with band energies, 5 runs (16 atoms, 392 k-points, spin-polarised): from 29 s (bands at 45 k-points) to 60 s (bands at 320 k-points) on 16 vCPUs (AMD EPYC), summing to 3.9 min.", "BoltzTraP2, band interpolation and Boltzmann transport, 3 runs (16 atoms): from 5 s (20 bands, 45 irreducible k-points) to 7 s (20 bands, 105 irreducible k-points) on 4 vCPUs (AMD EPYC), summing to 18 s.", "Together these used 64 vCPU-minutes."]}}